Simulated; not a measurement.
{"step": "SiBrCl2* → SiBrCl* + Cl*", "face": "Mo₅Si₃(110)", "about": "Part of a network of reactions for the thermal atomic layer deposition of Mo5Si3 on itself. The slab was cut from the crystal at rev-vdW-DF2's lattice (a = 9.661, c = 4.905 Å), and is 6.8 Å thick, with its lowest 39% of atoms held and Si outermost. In rev-vdW-DF2 it had the lowest surface energy of 18 endings of 3 low-index faces that aren't polar, each in its smallest cell, at chemical potentials midway between those of the film's equilibria with its two neighbouring solids. In rev-vdW-DF2's tests of this slab with Cl, CO and an adatom, a finer k-mesh than the energies' moved an energy of adsorption by up to 0.01 eV (0.7%), a wider cell (where the site was the same) by 0.010 eV (0.5%), and more held layers by 0.11 eV (5.8%), where the percentages are of those energies' mean size.", "method": "Plane-wave PAW DFT in our DFT code. rev-vdW-DF2 made the structures and vibrations, from starts that learned potentials proposed, and r²SCAN+rVV10, optB88-vdW and RPBE are single points on those structures. optB88-vdW is close kin to rev-vdW-DF2, so their agreement shows little, and RPBE has no dispersion, so it binds large fragments too weakly. A star marks what is adsorbed. Each fragment is alone in its cell on a clean face, where a film that grows is crowded and rough. Energies are electronic, with no zero-point energy unless they say so. The slab is Mo30Si24, with its lowest 21 atoms held, in a cell of 1.01 nm² by 22.5 Å, with a dipole correction. Its k-mesh is 2×2 shifted for structures and 3×3 for energies, which are extrapolated from a Gaussian smearing of 0.2 eV. Each energy had a search for lower electronic states. rev-vdW-DF2's also tested for a magnet, and the other methods have spin only where it found one. Wavenumbers are with the slab held still, so by the reduced mass the stretch of a bond to one of its atoms is too low, by up to about half where that atom is much the lighter. Reactants and products are each at their lowest found, and apart, from runs that aren't among those timed here. Atoms count as bonded within 1.22 times the sum of their covalent radii plus 0.1 Å, and hollows of different stacking aren't told apart.", "search": "The learned potential PET-MAD began 18 scans and 40 guesses with the bonds half made, and refined the lowest, which it also tried at 24 other places. Another learned potential climbed from 32 copies of the lowest tops. DFT tried 4 of the lowest paths, and a lower one may exist. Moves between sites and conformers are taken to be faster than the step. One calculator jumped between all these structures, which is the likely cause of any warning on its trajectory's energy.", "known_errors": ["Against 15 barriers of small molecules on Ru, Rh, Ir and NiAl, derived from measurements (three are those of functionals that match molecular beams, one of them RPBE), the mean absolute error was 0.41 eV (46% of the mean size) in rev-vdW-DF2, 0.50 (55%) in r²SCAN+rVV10, 0.35 (39%) in optB88-vdW and 0.16 (18%) in RPBE. On average rev-vdW-DF2 put the 7 from the gas 0.56 eV (77%) too low, the 5 splittings on the surface 0.29 eV (31%) too low and the 3 recombinations 0.28 eV (22%) too high. In rev-vdW-DF2, 29 differences between them of over 0.2 eV (0.87 on average) were 58% off, and 86% had the right sign. So rev-vdW-DF2 missed our pass mark (0.2 eV and 25%, with differences under 50% off and 85% right in sign). RPBE met it. Trends between faces are barely tested. No measured case had a halogen, a precursor or a large ligand, or was on Mo or a silicide.", "A random 162 steps were searched again on PET-MAD alone, about three times as hard and from another seed. In rev-vdW-DF2 its top was over 0.1 eV lower (about 14% of a typical barrier) in 24, and that much higher in 11. Only 10 of the lower ones were converged saddles that lead to the products, and those were at most 0.5 eV lower.", "As a test of the program alone, VASP made r²SCAN+rVV10 single points on the same structures for 1099 steps of smaller fragments without spin. Its barriers differed from our DFT code's by a mean 0.004 eV (0.6% of their mean size), and by at most 0.03."], "outcome": "The top is a saddle that was converged on DFT's forces, with a negative curvature along its mode. DFT relaxations from its two sides gave the structures before and after it. Those could stop at 0.05 eV/Å, so either may be a shelf and no true minimum.", "top_above_the_reactants_eV": {"rev-vdW-DF2": 0.31, "r²SCAN+rVV10": 0.33, "optB88-vdW": 0.32, "RPBE": 0.19, "range": "0.14 eV, 49% of their mean size (0.02 eV without RPBE)"}, "reaction_energy_eV": {"rev-vdW-DF2": -0.84, "r²SCAN+rVV10": -0.89, "optB88-vdW": -0.85, "RPBE": -0.82, "range": "0.07 eV, 8% of their mean size (0.05 eV without RPBE)", "signs": "agree"}, "rates": {"about": "By transition-state theory, at kT/h over the highest in free energy of the top and the two sides, with no tunnelling, diffusion or count of equivalent paths. Where two fragments meet, a constant is per site, and is to be multiplied by both coverages. The adsorbate's atoms vibrate harmonically on a rigid slab, with imaginary modes and those under 50 cm⁻¹ raised to that, which understates the entropy of what is loosely bound.", "°C": [200, 300, 400], "forward": {"rev-vdW-DF2_zero_point_change_to_the_top_eV": -0.02, "rev-vdW-DF2_prefactor_over_the_top_at_300_°C_per_s": "5.6e+12", "log10_rate_constant_per_s": {"rev-vdW-DF2": [9.6, 10.2, 10.6], "r²SCAN+rVV10": [9.4, 10.0, 10.5], "optB88-vdW": [9.5, 10.1, 10.5], "RPBE": [10.9, 11.2, 11.5], "range": [1.5, 1.2, 1.0], "range_without_RPBE": [0.2, 0.2, 0.1]}}, "backward": {"rev-vdW-DF2_zero_point_change_to_the_top_eV": -0.01, "rev-vdW-DF2_prefactor_over_the_top_at_300_°C_per_s": "4.2e+12", "log10_rate_constant_per_s": {"rev-vdW-DF2": [0.4, 2.6, 4.1], "r²SCAN+rVV10": [-0.3, 2.0, 3.6], "optB88-vdW": [0.2, 2.4, 4.0], "RPBE": [1.9, 3.8, 5.1], "range": [2.2, 1.8, 1.5], "range_without_RPBE": [0.7, 0.6, 0.5]}}}, "in_rev-vdW-DF2": {"apart": {"SiBrCl2*": "Si to 1 Mo; Cl to 1 Mo", "Cl*": "Cl to 2 Mo", "SiBrCl*": "Si to 2 Mo"}, "along_the_path": {"before": {"eV_against_the_top_on_the_structures_mesh": -0.3, "parting_Cl1–Si2_Å": 2.1, "bonded": "Si to 1 Mo; Cl to 1 Mo"}, "top": {"eV_against_the_top_on_the_structures_mesh": 0.0, "parting_Cl1–Si2_Å": 2.42, "bonded": "Cl to 1 Si; Si to 1 Mo"}, "after": {"eV_against_the_top_on_the_structures_mesh": -0.56, "parting_Cl1–Si2_Å": 4.04, "bonded": "Cl to 1 Si; Si to 2 Mo"}}, "at_the_top": {"bonds_to_the_slab_Å": {"Cl1–Si(s)": [2.35], "Si2–Mo(s)": [2.46]}, "own_bonds_Å": {"Cl1–Si2": 2.42, "Si2–Cl3": 2.09, "Si2–Br4": 2.25}, "bader_charge_e": -0.54, "bader_charges_e": {"Cl1": -0.66, "Si2": 1.48, "Cl3": -0.73, "Br4": -0.63}, "work_function_eV": {"clean": 4.92, "with_it": 5.18}, "d_band_centre_of_the_bonded_atoms_when_clean_eV": -0.32, "largest_move_of_a_slab_atom_Å": 0.13, "wavenumbers_cm-1": "17i 26 43 62 79 112 136 157 204 262 415 489", "structure_Å": "Cl1 0.00 0.00 2.34; Si2 -0.74 -2.16 1.53; Cl3 -2.59 -2.08 2.50; Br4 0.51 -3.47 2.88; Si(s) 0.15 0.38 0.03; Mo(s) -0.34 -2.00 -0.88"}}, "run_times": ["a search for a fragment's poses with the learned potential PET-MAD (58 atoms): 340 s on 16 vCPUs (Intel Xeon).", "a search for a step's saddles with the learned potential PET-MAD (58 atoms): 821 s on 16 vCPUs (Intel Xeon).", "rev-vdW-DF2 search for a saddle and its ends in our DFT code, with the learned potential PET-MAD choosing the steps, 2 runs (58 atoms): 210 to 552 s each on 16 vCPUs (AMD EPYC, Intel Xeon).", "rev-vdW-DF2 relaxation of a slab in our DFT code (54 atoms): 20 s on 16 vCPUs (AMD EPYC).", "rev-vdW-DF2 single point on a slab in our DFT code, with a search for lower electronic states, 3 runs (54 to 58 atoms): 14 to 181 s each on 16 vCPUs (AMD EPYC, Intel Xeon).", "r²SCAN+rVV10 single point on a slab in our DFT code, with a search for lower electronic states, 2 runs (54 to 58 atoms): 105 to 136 s each on 16 vCPUs (Intel Xeon).", "optB88-vdW single point on a slab in our DFT code, with a search for lower electronic states, 2 runs (54 to 58 atoms): 19 to 29 s each on 16 vCPUs (AMD EPYC).", "RPBE single point on a slab in our DFT code, with a search for lower electronic states, 2 runs (54 to 58 atoms): 16 to 39 s each on 16 vCPUs (AMD EPYC, Intel Xeon).", "searches for saddles and their ends with a learned potential, and not DFT (58 atoms): 22 s on one shared H100.", "rev-vdW-DF2 force constants of an adsorbate by finite differences in our DFT code (58 atoms): 196 s on 16 vCPUs (AMD EPYC)."]}